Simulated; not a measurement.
{"formula": "KAs4O6Br", "space_group": "P6/mmm", "property": "core-level binding energy in X-ray photoemission", "of": {"line": "Br 3d5/2"}, "method": {"name": "HSE06 without the valence electrons' spin–orbit coupling, with a core electron taken out of one atom in a supercell of 36 atoms, and the valence electrons relaxed (ΔSCF)", "program": "dft", "known_error": "In our tests without moments, this calculation in HSE06 put 15 measured lines of elements past Ti too low by 0.4 to 2.8 eV, so only differences between one element's crystals should be set against measurements."}, "notes": ["The hole leaves the supercell charged. The DFT code adds 0.64 eV for its periodic images, with the electrons' permittivity of 2.9 to 4.2 that it gives in r²SCAN.", "Counted from the valence band's top, an energy tells as much of that top as of the atom's charge, and a spectrum that is counted from the Fermi level would lie higher.", "The energies are the calculation's own, with no measured line to set their scale. In the supercell, the DFT code's search for a lower state of the electrons was off. Satellites, vibrations and surfaces are left out.", "The remaining notes are on the crystal's structure and ground state.", "The gap in r²SCAN+rVV10 is typically 20 to 30% too narrow, by our tests."], "structure": {"cell": {"a": 5.252, "c": 8.805}, "sites": [["K", "1a", 0, 0, 0], ["As", "4h", "1/3", "2/3", 0.2908], ["O", "6i", 0.5, 0, 0.1799], ["Br", "1b", 0, 0, 0.5]], "relaxed_in": "r²SCAN+rVV10", "starting_structure": "a measured one from the Crystallography Open Database"}, "values": {"binding_energy_from_the_valence_band_top_eV": 65.77, "counted_from": "the valence band's top"}, "ground_state": {"method": "r²SCAN+rVV10", "program": "dft", "energy_above_hull_meV_per_atom": 0, "magnetic_order": "none"}, "notes_on_the_results": {"notes": ["The same calculation in plain r²SCAN gives 67.30 eV. Part of that difference is the core's own, and alike in all of the element's crystals."]}, "run_times": {"this_property": ["HSE06 single point (12 atoms, 24 k-points): 8 s on 16 vCPUs (AMD EPYC).", "r²SCAN DFPT permittivity and Born charges with their ground state (12 atoms, 75 k-points, further k-points of its own for the field's response): 12 s on 16 vCPUs (AMD EPYC).", "pydefect, image-charge correction: 3 s on 4 vCPUs (AMD EPYC).", "HSE06 ΔSCF core-level binding energy from a ground state and a spin-polarised core-hole run (36 atoms, 2×2×2 k-mesh): 5.1 min on 16 vCPUs (AMD EPYC).", "r²SCAN+rVV10 single point (12 atoms, 24 k-points): 6 s on 4 vCPUs (AMD EPYC).", "r²SCAN single point (12 atoms, 24 k-points): 5 s on 4 vCPUs (AMD EPYC).", "r²SCAN ΔSCF core-level binding energy from a ground state and a spin-polarised core-hole run (36 atoms, 2×2×2 k-mesh): 23 s on 16 vCPUs (AMD EPYC).", "Together these used 94 vCPU-minutes."]}}